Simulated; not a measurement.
{"formula": "MgHfNiRh", "space_group": "F-43m", "property": "plasma frequency and Fermi velocity", "method": {"name": "r²SCAN", "program": "The DFT code and BoltzTraP2 26.3.1", "known_error": "In our tests on 28 metals, its plasma frequencies missed the measured ones by 13% in the median and were mostly too high, most of all in the magnets Fe and FeSn, at 1.7 and 2.6 times the measured."}, "notes": ["BoltzTraP2 interpolated the bands from 286 irreducible k-points. The sums over the Fermi surface are at 300 K, without spin–orbit coupling. The plasma frequency is Drude's, unscreened. All electrons are taken to have one mean free path λ, which isn't calculated. Correlations that make electrons heavier are left out."], "structure": {"cell": {"a": 6.265}, "sites": [["Mg", "4a", 0, 0, 0], ["Hf", "4b", 0.5, 0.5, 0.5], ["Ni", "4c", 0.25, 0.25, 0.25], ["Rh", "4d", 0.75, 0.75, 0.75]], "relaxed_in": "r²SCAN", "starting_structure": "a calculated one from the Alexandria database"}, "values": {"plasma_frequency_eV": 5.47, "rms_fermi_velocity_1e5_m_per_s": 5.49, "resistivity_times_mean_free_path_1e-16_ohm_m2": 9.46}, "ground_state": {"method": "r²SCAN", "program": "dft", "energy_above_hull_meV_per_atom": 68, "magnetic_order": "none"}, "notes_on_the_results": {"notes": ["On their own k-mesh, these sums have 0.58 states per eV and atom at the Fermi level."]}, "run_times": {"this_property": ["r²SCAN single point with band energies, 5 runs (4 atoms, 9×9×9 k-mesh): from 7 s (bands at 56 k-points) to 17 s (bands at 320 k-points) on 4 vCPUs (AMD EPYC), summing to 58 s.", "BoltzTraP2, band interpolation and Boltzmann transport, 3 runs (4 atoms, 3 bands): from 7 s (56 irreducible k-points) to 9 s (286 irreducible k-points) on 4 vCPUs (AMD EPYC), summing to 24 s.", "Together these used 5.5 vCPU-minutes."]}}